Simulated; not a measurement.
{"formula": "Au8InSb4", "space_group": "P-1", "property": "relaxed structure and formation energy", "method": {"name": "r²SCAN", "program": "dft", "known_error": "On compounds other than oxides and halides in our tests, it missed measured formation enthalpies by 0.06 eV per atom and volumes by 1.6% on average. Its competing phases and elements may have used any of our builds. Put on one zero, their energies agreed within 0.13 meV per atom in nine of ten, but about one magnetic run in fifty ended in another state."}, "notes": ["DFT took every step of the relaxation. No distortion of lower symmetry was looked for, except any that an order of spins or orbitals brings, so the crystal may be unstable against one.", "The values with spin–orbit coupling rest on a further run, with no atom moved. All the others leave it out.", "The hull is built from a list of measured and predicted phases of these elements, in the same method. Most of those were relaxed by a learned potential and then loosely by DFT, which in a few left the potential's cell as it was.", "In our tests the cohesive energies of 22 transition metals missed by 0.4 eV per atom on average, and a compound carries its elements' errors in proportion.", "The states at the Fermi level are averaged over about 0.1 eV.", "A label such as Au1 counts that element's sites, in the structure's order.", "The formation energy is relative to fcc Au, tetragonal In and rhombohedral Sb.", "Our list of phases has no other structure of this formula, so none was compared."], "caution": "Some of these results are doubtful; see the notes after them.", "values": {"formation_energy_eV_per_atom": -0.013, "energy_above_hull_meV_per_atom": 59, "cohesive_energy_eV_per_atom": 3.09, "band_gap_eV": 0.0, "states_at_fermi_level_per_eV_per_atom": 0.36, "unenhanced_sommerfeld_coefficient_mJ_per_K2_per_mol_of_atoms": 0.86, "density_g_per_cm3": 12.44, "volume_Å3_per_atom": 22.36, "magnetic_order": "none", "formation_energy_with_spin_orbit_eV_per_atom": -0.011, "band_gap_with_spin_orbit_eV": 0.0, "states_at_fermi_level_with_spin_orbit_per_eV_per_atom": 0.36, "dimensions_of_bonding": 3, "is_polar": false, "nearest_neighbours_Å": {"Au–Sb": 2.7, "Au–In": 2.79}, "neighbours": {"Au1": "2 Sb at 2.72 and 2.73 Å, 4 Au at 2.80 to 3.08 Å and 1 In at 2.96 Å", "Au2": "3 Sb (1 at 2.74, 1 at 2.93 and 1 at 2.98 Å), 5 Au at 2.80 to 3.08 Å and 1 In at 2.90 Å", "Au3": "2 Sb at 2.74 and 2.90 Å and 6 Au at 2.75 to 3.04 Å", "Au4": "2 Sb at 2.70 and 2.84 Å, 4 Au at 2.75 to 3.08 Å and 1 In at 2.79 Å", "In": "6 Au (2 at 2.79, 2 at 2.90 and 2 at 2.96 Å) and 2 Sb at 3.29 Å", "Sb1": "4 Au at 2.72 to 2.98 Å, 1 Sb at 2.97 Å and 1 In at 3.29 Å", "Sb2": "5 Au at 2.70 to 2.93 Å"}, "lowest_mixture_of_other_formulas": [{"formula": "AuSb2", "space_group": "Pa-3", "share_of_atoms": 0.346, "formation_energy_eV_per_atom": -0.059, "structure_is_from": "the Materials Project"}, {"formula": "Au", "share_of_atoms": 0.346}, {"formula": "Au2InSb", "space_group": "P-6m2", "share_of_atoms": 0.308, "formation_energy_eV_per_atom": -0.167, "structure_is_by_analogy": true}], "energy_above_that_mixture_meV_per_atom": 59}, "structure": {"cell": {"a": 6.7, "b": 6.927, "c": 7.812, "alpha": 78.6, "beta": 66.29, "gamma": 61.12}, "sites": [["Au", "2i", 0.1663, 0.2303, 0.651], ["Au", "2i", 0.3684, 0.7695, 0.6564], ["Au", "2i", 0.3823, 0.0078, 0.2995], ["Au", "2i", 0.4764, 0.7341, 0.9912], ["In", "1a", 0, 0, 0], ["Sb", "2i", 0.0171, 0.3825, 0.178], ["Sb", "2i", 0.2794, 0.6577, 0.3593]], "relaxed_in": "r²SCAN", "before_relaxation": {"source": "a calculated one from the Alexandria database", "space_group": "P-1", "cell": {"a": 6.738, "b": 6.993, "c": 7.858, "alpha": 78.49, "beta": 66.09, "gamma": 61.62}, "sites": [["Au", "2i", 0.1717, 0.2335, 0.6451], ["Au", "2i", 0.3646, 0.7729, 0.6545], ["Au", "2i", 0.3803, 0.0054, 0.2946], ["Au", "2i", 0.4783, 0.7252, 0.9899], ["In", "1a", 0, 0, 0], ["Sb", "2i", 0.0175, 0.3833, 0.1785], ["Sb", "2i", 0.2782, 0.6507, 0.3619]]}}, "notes_on_the_results": {"notes": ["Started from a learned potential's guess instead, DFT relaxes the crystal into another form, which isn't clearly lower.", "No lower state came from starting with parallel spins."]}, "run_times": {"relaxation_and_ground_state": ["The learned potential PET-MAD, first guess at the structure, which DFT may not use (13 atoms): 12 s on 4 vCPUs (Intel Xeon).", "r²SCAN single point, 10 runs (13 atoms): from 12 s (120 k-points, light settings) to 64 s (336 k-points) on 16 vCPUs (Intel Xeon), summing to 4.8 min.", "r²SCAN relaxation, 4 runs (13 atoms): from 22 s (144 k-points, 7 steps) to 74 s (336 k-points, 5 steps) on 16 vCPUs, summing to 2.9 min.", "r²SCAN single point with band energies (13 atoms, 180 k-points, bands at 434 k-points): 42 s on 16 vCPUs (Intel Xeon).", "r²SCAN single point with density of states (13 atoms, 80 k-points, 640-point k-mesh for the density of states): 25 s on 16 vCPUs (Intel Xeon).", "r²SCAN+SOC single point with density of states (13 atoms, 80 k-points, 640-point k-mesh for the density of states): 3.1 min on 16 vCPUs (Intel Xeon).", "Together these used 3.2 vCPU-hours."]}}